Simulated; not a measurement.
{"molecule": "Y(SH)3", "what": "The cross section and rate for the ionisation of tris(sulfanyl)yttrium by electrons, with its polarisability, in the gas", "formula": "H3S3Y", "ligands": {"SH": "sulfanyl"}, "about": "Each species is calculated as one molecule in vacuum, in its lowest form found. Molecules are chosen to fill series, and some have never been made.", "series": ["The ions of M(SH)3, in the gas", "The ions of YX3, in the gas", "The ions of YCp₃₋ₙ(SH)ₙ, in the gas", "The ions of YCl₃₋ₙ(SH)ₙ, in the gas", "The ions of Y(SH)ₙ, in the gas"], "method": {"structure": "The lowest form found of the neutral, a singlet, from starts that the learned potential OrbMol-v2 proposed. It was relaxed in ωB97X-D3(BJ), in PySCF.", "cross_section": "The binary-encounter-Bethe (BEB) model of Kim and Rudd (Phys. Rev. A 50, 3954), a formula with no fitted constant, on the binding and kinetic energies of Hartree–Fock orbitals from PySCF 2.15.1. Those are in def2-TZVP. The level with the largest share (54%) of the orbital that ωB97X-D3(BJ)'s ion lacks is moved to ωB97M-V's vertical ionisation energy, as is any that lies above that, and the others keep Hartree–Fock's energies, which are often too deep. The rates depend strongly on those levels, so they're rougher than the peak. It's the total over all the ions that a collision gives, but leaves out excitation followed by autoionisation. Orbitals of like energies are listed together. Atoms beyond Ne have that basis uncontracted, and SBKJC core potentials, after Huo and Kim (Chem. Phys. Lett. 319, 576). Ionisation from those cores is left out.", "on_G₀W₀'s_levels": "The same sum, on ωB97X-D3(BJ)'s orbitals in that basis, with their binding energies from PySCF's G₀W₀ (density-fitted, by analytic continuation), and with no level moved. Each estimates a band of the photoelectron spectrum, without spin–orbit coupling, though beyond about 20 eV a real band often breaks up into satellites. Levels that DFT puts deeper than 40 eV only keep DFT's energies, and are marked so. A level's make-up is Löwdin's, in the free atoms' orbitals.", "dipole_and_polarisability": "ωB97M-V without its VV10 term, in PySCF, with all electrons in x2c-TZVPPall and diffuse functions. The polarisability is the electronic part alone, from the dipole in small static fields."}, "checks_against_measurements": ["On 1 measured peak cross section of a transition metal's compound, BEB on Hartree–Fock's levels is off by 0.30 Å² (2.0%), but that is too few to judge. BEB on G₀W₀'s levels is off by 9.7%.", "The rates, and the cross sections away from the peak, aren't checked.", "On 23 measured first photoelectron bands of transition metals' compounds (mostly closed shells), G₀W₀ is off by a mean of 0.25 eV (2.6%) and at most 0.7 eV, which passes the limit of 5% that was set beforehand. Their deeper levels aren't checked.", "On 16 measured polarisabilities (of hydrides, halides, three metallocenes and OsO4), ωB97M-V is off by a mean of 0.31 Å³ (3.6%), which passes the limit of 6% that was set beforehand, as do its trends. It had no case like this one, so this counts as unchecked."], "vertical_ionisation_energy_eV": {"ωB97M-V": 9.83, "PBE0-D3(BJ)": 9.22, "r²SCAN-D4": 8.96, "B2GP-PLYP-D3(BJ)": 9.54, "CCSD(T)": 9.84}, "Hartree–Fock_orbitals_[binding_eV,kinetic_eV,electrons]": [[10.3, 16.6, 2, "moved to the ionisation energy"], [10.4, 16.9, 4], [10.9, 21.0, 4], [11.6, 18.4, 2], [14.6, 18.1, 6], [25.3, 13.3, 4], [25.6, 11.9, 2], [37.0, 35.8, 6], [62.1, 24.4, 2]], "BEB_cross_section_Å²": {"10 eV": 0.0314, "12 eV": 1.31, "15 eV": 4.04, "20 eV": 8.24, "30 eV": 12.9, "50 eV": 16.0, "70 eV": 16.1, "100 eV": 15.1, "200 eV": 11.3, "500 eV": 6.34, "1000 eV": 3.77}, "its_peak": {"eV": 61, "Å²": 16.2}, "BEB_rate_coefficient_for_Maxwellian_electrons_m³_per_s": {"kT = 2 eV": {"value": 6.5e-16, "with_the_methods'_highest_and_lowest_ionisation_energies": [6.5e-16, 7.9e-16]}, "kT = 3 eV": {"value": 5e-15, "with_the_methods'_highest_and_lowest_ionisation_energies": [5e-15, 5.7e-15]}, "kT = 5 eV": {"value": 3e-14, "with_the_methods'_highest_and_lowest_ionisation_energies": [3e-14, 3.2e-14]}, "kT = 10 eV": {"value": 1.4e-13, "with_the_methods'_highest_and_lowest_ionisation_energies": [1.4e-13, 1.4e-13]}}, "on_G₀W₀'s_levels": {"G₀W₀_levels_[binding_eV,kinetic_eV,electrons,make-up]": [[10.0, 17.2, 6, "89% S 3p"], [10.3, 21.4, 4, "88% S 3p"], [11.0, 18.6, 2, "84% S 3p"], [13.9, 18.2, 6, "57% S 3p, 25% H 1s"], [21.6, 12.9, 6, "70% S 3s"], [33.3, 35.8, 6, "98% Y 4p"], [55.0, 24.5, 2, "98% Y 4s", "DFT's"]], "BEB_cross_section_Å²": {"10 eV": 0.0243, "12 eV": 1.8, "15 eV": 4.88, "20 eV": 9.31, "30 eV": 14.5, "50 eV": 17.7, "70 eV": 17.7, "100 eV": 16.5, "200 eV": 12.2, "500 eV": 6.83, "1000 eV": 4.06}, "its_peak": {"eV": 60, "Å²": 17.9}, "BEB_rate_coefficient_for_Maxwellian_electrons_m³_per_s": {"kT = 2 eV": 8.2e-16, "kT = 3 eV": 6.1e-15, "kT = 5 eV": 3.5e-14, "kT = 10 eV": 1.5e-13}, "agreement": "Its first level, at 9.87 eV, is within 1% of ωB97M-V's vertical ionisation energy. Its peak is 10% above that on Hartree–Fock's levels, and its rate at kT = 3 eV is 21% above theirs."}, "in_ωB97M-V": {"dipole_moment_D": 0.09, "mean_polarisability_Å³": 16.3}, "atoms_in_ωB97X-D3(BJ)_Å": "Y 0.000 0.000 0.000; S 2.304 -0.299 -1.010; H 2.305 0.987 -1.402; S -1.128 2.267 -0.058; H -2.190 1.760 0.593; S -1.165 -1.964 1.096; H -0.134 -2.762 0.768", "run_times": ["ωB97X-D3(BJ) relaxations of a neutral species, with its vibrations, and its single points in four functionals and with spin–orbit coupling, and its ions at that structure, its Hartree–Fock orbitals and its dipole in small fields, in PySCF (7 atoms): 445 s on 4 vCPUs (AMD EPYC).", "ωB97X-D3(BJ) single points of a neutral and its cation, with the neutral's Hartree–Fock orbitals and G0W0 levels, in PySCF (7 atoms): 64 s on 4 vCPUs (AMD EPYC)."]}